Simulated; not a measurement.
{"formula": "SrHg(SeO3)2", "space_group": "R-3", "property": "effective masses", "method": {"name": "r²SCAN without spin–orbit coupling or phonons, as the bare bands' conductivity masses, averaged over each edge's carriers at 300 K", "program": "The DFT code and BoltzTraP2 26.3.1", "known_error": "In our tests against HSE06 with spin–orbit coupling, r²SCAN's mean masses were 8% off for the electrons of 12 semiconductors and 13% off for the holes of nine, which were mostly too light."}, "notes": ["A carrier's mass is the harmonic mean over directions.", "The distance to the next band is the least at one k-point, among the states within 0.1 eV of the edge.", "Coordinates of k are in the reciprocal axes of the conventional cell.", "The remaining notes are on the crystal's structure and ground state.", "The gap in r²SCAN is typically 20 to 30% too narrow, by our tests."], "values": {"electron_mass_mₑ": 1.8, "electron_masses_by_direction_mₑ": {"in the ab plane": 1.4, "along c": 3.9}, "electron_density_of_states_mass_mₑ": 1.9, "effective_density_of_conduction_states_at_300_K_per_cm3": 6.5e+19, "conduction_bottom_at": "Γ", "distance_to_the_next_conduction_band_eV": 2.31, "hole_mass_mₑ": 2.2, "hole_masses_by_direction_mₑ": {"in the ab plane": 4.6, "along c": 1.1}, "hole_density_of_states_mass_mₑ": 2.9, "effective_density_of_valence_states_at_300_K_per_cm3": 1.3e+20, "valence_top_at": "zone-boundary point k = (0, 0, 1.5)", "distance_to_the_next_valence_band_eV": 0.49}, "structure": {"cell": {"a": 5.524, "c": 17.979}, "sites": [["Sr", "3a", 0, 0, 0], ["Hg", "3b", 0, 0, 0.5], ["Se", "6c", 0, 0, 0.2102], ["O", "18f", 0.0309, 0.2938, 0.2509]], "relaxed_in": "r²SCAN", "starting_structure": "a calculated one from the Alexandria database"}, "ground_state": {"method": "r²SCAN", "program": "dft", "energy_above_hull_meV_per_atom": 75, "magnetic_order": "none"}, "run_times": {"this_property": ["r²SCAN single point with band energies, 2 runs (10 atoms, 4×4×4 k-mesh): 13 s (bands at 28 k-points) and 15 s (bands at 74 k-points) on 4 vCPUs (Intel Xeon).", "r²SCAN single point with band energies, 3 runs (10 atoms, 4×4×4 k-mesh): from 10 s (bands at 293 k-points) to 11 s (bands at 320 k-points) on 16 vCPUs (Intel Xeon), summing to 31 s.", "BoltzTraP2, band interpolation and Boltzmann transport (10 atoms, 2 bands, 359 irreducible k-points): 5 s on 4 vCPUs (Intel Xeon).", "Together these used 10 vCPU-minutes."]}}